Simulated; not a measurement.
{"formula": "Cs", "space_group": "Fm-3m", "property": "a calculation that gave no result", "of": "relaxed structure and ground state", "method": {"name": "SCAN", "program": "VASP 6.6.1", "in_general": "The crystal is relaxed with density functional theory in VASP, a plane-wave PAW code, using SCAN, a meta-GGA functional, with spin. DFT starts from a learned potential's guess (PET-MAD or PET-OMat) where that lies near the starting structure, and from the starting structure too where the guess goes far. A few collinear magnetic orders are tried wherever a moment survives, and the relaxation keeps the starting symmetry unless such an order lowers it. All this is at 0 K, for perfectly ordered crystals, without zero-point energy, spin–orbit coupling, a Hubbard U or long-range dispersion forces. VASP gives the energies, forces and stresses, and our own optimiser moves the atoms and the cell, with the stress corrected for the finite cutoff."}, "notes": ["Its times may leave out other runs that it had begun."], "structure": {"relaxed_in": null, "starting_structure": "a calculated one from the Materials Project", "before_relaxation": {"space_group": "Fm-3m", "cell": {"a": 7.897}, "sites": [["Cs", "4a", 0, 0, 0]]}}, "notes_on_the_results": {"notes": ["The electrons did not reach self-consistency."]}, "run_times": {"this_calculation": ["VASP, SCAN single point, with its SCF unconverged, 2 runs (1 atom, 4×4×4 k-mesh, spin-polarised, light settings): 10 to 11 min each on 4 vCPUs (AMD EPYC).", "VASP, check of an input that wasn't run, unfinished: 2 s on 4 vCPUs (AMD EPYC).", "Together these used 85 vCPU-minutes."]}}